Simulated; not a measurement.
{"formula": "MoMnSb", "space_group": "F-43m", "property": "altermagnetism and spin splitting", "method": {"name": "r²SCAN", "program": "dft", "known_error": "Its classing of a given order agreed with a second analysis for all 137 antiferromagnets in our tests, so it is as sure as the calculated order and structure."}, "notes": ["In the calculated order, spins are opposed in half of the Mn–Mn pairs at 4.16 Å and in all at 5.89 Å. The real crystal's pattern can be another.", "The values leave out spin–orbit coupling.", "The remaining notes are on the crystal's structure and ground state.", "r²SCAN can give a metal moments that are too large, or that the real one lacks, and can choose the wrong order."], "caution": "The crystal's structure or ground state is in some doubt; see the notes after the results.", "structure": {"cell": {"a": 5.889}, "sites": [["Mo", "4a", 0, 0, 0], ["Mn", "4c", 0.25, 0.25, 0.25], ["Sb", "4b", 0.5, 0.5, 0.5]], "relaxed_in": "r²SCAN", "starting_structure": "a calculated one from the Open Quantum Materials Database"}, "values": {"is_altermagnet": false, "largest_spin_moment_within_a_sphere_μB": 0.93}, "ground_state": {"method": "r²SCAN", "program": "dft", "energy_above_hull_meV_per_atom": 284, "magnetic_order": "antiferromagnetic"}, "notes_on_the_results": {"notes": ["It isn't an altermagnet, since a translation takes one spin's atoms to the other's, which makes the two spins' bands the same at every k-point. None of the orders that were searched is one.", "The remaining notes are on the crystal's structure and ground state.", "The ground state's bands, in r²SCAN, touch or overlap only slightly, and that functional can close a real gap."]}}